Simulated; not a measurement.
{"material": "Sn(100) on Si₃N₄(0001) (β-silicon nitride structure)", "family": "metal films on covalent crystals", "design": {"metal": "Sn(100)", "substrate": "Si3N4(0001)"}, "interface": "Sn(100) on Si₃N₄(0001) (β-silicon nitride structure)", "metal_structure": "β-tin", "model": "A clean film on a clean face, at 0 K. It is strained to a common cell with at least six of its atoms to a layer, and never to a smaller one or a multiple of that, even where the two lattices match, so it usually meets the face at many different sites. The work of adhesion is the work to part them, or twice the metal's surface energy if that is less. The contact angle follows from it by the Young–Dupré equation.", "method": "r²SCAN+rVV10 with PAW at 450 eV, in the DFT code. The learned potential PET-MAD searched for the face's reconstruction and the film's placing, and DFT relaxed the lowest that it found, with the ceramic's lower half held and the film's outer layers rigid. There is no dipole correction. Each material's crystal and surface energy, and an insulator's band edges, were calculated once beforehand, and aren't among this design's timed runs.", "check_against_measurements": {"summary": "This method failed its check. The work of adhesion was compared with published wetting, mostly read at second hand. Nearly all is of liquid drops, whose works were divided by 0.78, the median ratio of the liquids' measured tensions to the calculated surface energies. On 27 pairs, changes were 0.65 J/m² off, where 0.45 was allowed and predicting none gives 0.61, and the values were 0.7 J/m² too high on average, perhaps because the measured faces were oxidised. Changes of metal on one crystal were 0.44 off, against 0.70, and changes of crystal 0.92, against 0.36. The angle was not scored, and the height and the barrier are unchecked. Only six of the listed crystals were compared, and no film of Sb, Bi or a compound.", "properties": {}}, "caution": "Some of these results are doubtful; see the notes after them.", "work_of_adhesion_J_per_m2": 0.82, "work_to_part_J_per_m2": 0.82, "work_to_part_before_sides_relax_J_per_m2": 1.46, "work_to_part_by_PET_MAD_J_per_m2": 0.51, "given_back_as_sides_relax_J_per_m2": {"film": 0.25, "ceramic": 0.39}, "contact_angle_degrees": 68, "metal_surface_energy_J_per_m2": 0.59, "ceramic_surface_energy_mean_of_both_faces_J_per_m2": 3.14, "first_layer_above_highest_ceramic_atom_angstrom": 2.32, "first_layer_to_nearest_ceramic_atom": {"Sn–Si": {"least_angstrom": 2.59, "mean_angstrom": 3.58, "film_atoms": 16, "film_atoms_near_the_least": 3, "near_means_within_angstrom": 0.35}, "Sn–N": {"least_angstrom": 2.19, "mean_angstrom": 3.26, "film_atoms": 16, "film_atoms_near_the_least": 4, "near_means_within_angstrom": 0.35}}, "in_the_top_angstrom_of_a_cell_of_the_bare_face": "4 N and 3 Si", "area_angstrom2": 149.9, "film_principal_strains": [0.0424, -0.0291], "angle_as_laid_between_film_shortest_in_plane_bond_and_face_shortest_repeat_degrees": 16.1, "k_mesh": [2, 2, 1], "electron_barrier_with_HSE06_edges_eV": 3.79, "ceramic_HSE06_gap_on_its_mesh_eV": 5.77, "barrier_range_over_the_middle_atoms_eV": 0.7, "barrier_definition": "The bulk's HSE06 conduction edge, lined up on the electrostatic potential at the slab's middle atoms, less the slab's r²SCAN+rVV10 Fermi level. The range is the span of those atoms' line-ups. That span is between single sites of a thin, relaxed slab, and isn't the mean's error. In 173 test designs the innermost atoms alone moved the mean by at most about 0.25 eV.", "bulk_HSE06_and_r2SCAN_edges_seconds_on_16_CPUs": 40, "structure_relaxed_by_PET_MAD": {"cell_angstrom": [[-11.393, -6.578, 0.0], [0.0, -13.155, 0.0], [0.0, 0.0, 30.825]], "elements": ["Si", "Si", "Si", "Si", "Si", "Si", "Si", "Si", "Si", "N", "N", "N", "N", "N", "N", "N", "N", "N", "N", "N", "N", "Si", "Si", "Si", "Si", "Si", "Si", "Si", "Si", "Si", "N", "N", "N", "N", "N", "N", "N", "N", "N", "N", "N", "N", "Si", "Si", "Si", "Si", "Si", "Si", "Si", "Si", "Si", "N", "N", "N", "N", "N", "N", "N", "N", "N", "N", "N", "N", "Si", "Si", "Si", "Si", "Si", "Si", "Si", "Si", "Si", "N", "N", "N", "N", "N", "N", "N", "N", "N", "N", "N", "N", "Si", "Si", "Si", "Si", "Si", "Si", "Si", "Si", "Si", "N", "N", "N", "N", "N", "N", "N", "N", "N", "N", "N", "N", "Si", "Si", "Si", "Si", "Si", "Si", "Si", "Si", "Si", "N", "N", "N", "N", "N", "N", "N", "N", "N", "N", "N", "N", "Sn", "Sn", "Sn", "Sn", "Sn", "Sn", "Sn", "Sn", "Sn", "Sn", "Sn", "Sn", "Sn", "Sn", "Sn", "Sn", "Sn", "Sn", "Sn", "Sn", "Sn", "Sn", "Sn", "Sn", "Sn", "Sn", "Sn", "Sn", "Sn", "Sn", "Sn", "Sn", "Sn", "Sn", "Sn", "Sn", "Sn", "Sn", "Sn", "Sn", "Sn", "Sn", "Sn", "Sn", "Sn", "Sn", "Sn", "Sn", "Sn", "Sn", "Sn", "Sn", "Sn", "Sn", "Sn", "Sn", "Sn", "Sn", "Sn", "Sn", "Sn", "Sn", "Sn", "Sn"], "positions_angstrom": [[-9.816, -8.215, 6.086], [-6.018, -14.793, 6.086], [-2.221, -8.215, 6.086], [-7.814, -10.27, 6.134], [-4.016, -3.692, 6.134], [-0.219, -10.27, 6.134], [-4.377, -6.742, 6.392], [-0.58, -13.32, 6.392], [-8.175, -13.32, 6.392], [-6.296, -13.084, 6.286], [-2.498, -6.506, 6.286], [-10.093, -6.506, 6.286], [-1.145, -11.684, 6.015], [-8.74, -11.684, 6.015], [-4.943, -5.106, 6.015], [-4.094, -8.399, 5.941], [-0.297, -1.821, 5.941], [-7.892, -14.976, 5.941], [-8.386, -8.887, 5.5], [-4.589, -15.465, 5.5], [-0.791, -8.887, 5.5], [-2.264, -11.698, 7.413], [-9.859, -11.698, 7.413], [-6.061, -5.12, 7.413], [-4.04, -9.364, 7.425], [-0.243, -2.787, 7.425], [-7.838, -15.942, 7.425], [-5.423, -12.026, 7.339], [-1.625, -5.448, 7.339], [-9.22, -5.448, 7.339], [-5.864, -6.826, 7.454], [-2.066, -13.404, 7.454], [-9.661, -13.404, 7.454], [-9.985, -8.926, 7.655], [-6.187, -15.503, 7.655], [-2.39, -8.926, 7.655], [-6.574, -10.672, 7.339], [-2.776, -4.094, 7.339], [-10.371, -17.249, 7.339], [-3.914, -11.117, 7.194], [-0.117, -4.54, 7.194], [-7.712, -4.54, 7.194], [-9.186, -8.096, 8.875], [-5.388, -14.674, 8.875], [-1.591, -8.096, 8.875], [-7.383, -10.484, 8.875], [-3.586, -3.907, 8.875], [-11.181, -17.062, 8.875], [-6.216, -7.729, 8.875], [-2.419, -14.307, 8.875], [-10.014, -14.307, 8.875], [-5.204, -12.951, 8.875], [-1.406, -6.374, 8.875], [-9.002, -6.374, 8.875], [-1.372, -11.186, 8.875], [-8.967, -11.186, 8.875], [-5.17, -4.609, 8.875], [-4.816, -8.75, 8.875], [-1.019, -2.173, 8.875], [-8.614, -15.328, 8.875], [-7.595, -8.77, 8.875], [-3.797, -2.192, 8.875], [0.0, -8.77, 8.875], [-2.195, -11.651, 10.294], [-9.798, -11.648, 10.287], [-5.993, -5.077, 10.285], [-3.943, -9.32, 10.318], [-0.148, -2.736, 10.326], [-7.742, -15.888, 10.311], [-5.23, -11.985, 10.343], [-1.44, -5.407, 10.346], [-9.023, -5.401, 10.339], [-6.08, -6.825, 10.382], [-2.284, -13.402, 10.385], [-9.891, -13.396, 10.376], [-9.981, -8.533, 10.373], [-6.176, -15.12, 10.374], [-2.388, -8.531, 10.375], [-6.56, -10.891, 10.315], [-2.762, -4.301, 10.327], [-10.357, -17.463, 10.315], [-3.793, -11.047, 10.264], [-0.004, -4.467, 10.274], [-7.583, -4.461, 10.267], [-9.118, -8.015, 11.817], [-5.333, -14.596, 11.826], [-1.55, -8.024, 11.836], [-7.366, -10.349, 11.77], [-3.563, -3.737, 11.774], [-11.162, -16.908, 11.768], [-5.914, -7.776, 11.85], [-2.097, -14.321, 11.871], [-9.723, -14.323, 11.854], [-5.552, -12.884, 11.765], [-1.796, -6.3, 11.772], [-9.327, -6.299, 11.757], [-1.422, -10.821, 11.551], [-9.016, -10.83, 11.54], [-5.189, -4.27, 11.549], [-4.762, -9.098, 11.848], [-0.964, -2.51, 11.863], [-8.584, -15.656, 11.822], [-7.466, -8.612, 12.04], [-3.668, -15.175, 12.063], [-11.281, -15.171, 12.05], [-1.503, -11.526, 13.111], [-9.125, -11.538, 13.091], [-5.402, -4.978, 13.083], [-3.78, -9.365, 13.377], [-11.333, -9.321, 13.371], [-7.605, -15.918, 13.324], [-7.005, -13.006, 12.842], [-3.244, -6.457, 12.84], [-10.776, -6.408, 12.838], [-5.08, -6.671, 12.928], [-1.252, -13.234, 12.943], [-8.878, -13.25, 12.947], [-10.179, -8.029, 13.221], [-6.42, -14.64, 13.213], [-2.64, -8.046, 13.239], [-7.295, -11.325, 13.261], [-3.527, -4.74, 13.328], [-11.065, -17.883, 13.255], [-2.841, -10.783, 13.868], [-10.492, -10.813, 13.811], [-6.813, -4.296, 13.725], [-12.399, -22.027, 15.7], [-14.48, -24.137, 15.624], [-11.566, -29.135, 16.546], [-16.487, -26.136, 16.6], [-14.259, -30.521, 16.068], [-20.226, -27.216, 16.39], [-18.525, -33.091, 16.85], [-20.259, -35.162, 15.567], [-14.481, -20.247, 16.637], [-16.768, -22.288, 16.591], [-12.731, -26.397, 16.842], [-18.841, -24.588, 15.734], [-16.603, -28.873, 15.632], [-22.726, -25.646, 16.665], [-19.113, -30.142, 16.617], [-21.977, -30.86, 15.976], [-11.707, -19.279, 19.528], [-14.45, -20.861, 19.479], [-11.332, -25.704, 19.431], [-17.319, -22.555, 19.47], [-14.275, -27.398, 19.439], [-19.987, -24.082, 19.511], [-17.102, -28.952, 19.433], [-20.033, -30.571, 19.453], [-22.506, -28.83, 19.452], [-13.882, -23.813, 19.444], [-22.345, -35.417, 19.406], [-16.637, -25.512, 19.426], [-13.978, -30.405, 19.484], [-19.56, -27.051, 19.333], [-16.727, -32.022, 19.468], [-19.756, -33.666, 19.447], [-11.603, -22.514, 22.392], [-14.452, -24.158, 22.392], [-11.603, -29.091, 22.392], [-17.3, -25.802, 22.392], [-14.452, -30.736, 22.392], [-20.148, -27.447, 22.392], [-17.3, -32.38, 22.392], [-20.148, -34.024, 22.392], [-13.74, -20.458, 22.392], [-16.588, -22.103, 22.392], [-13.74, -27.036, 22.392], [-19.436, -23.747, 22.392], [-16.588, -28.68, 22.392], [-22.284, -25.391, 22.392], [-19.436, -30.324, 22.392], [-22.284, -31.969, 22.392], [-11.603, -19.225, 25.325], [-14.452, -20.869, 25.325], [-11.603, -25.802, 25.325], [-17.3, -22.514, 25.325], [-14.452, -27.447, 25.325], [-20.148, -24.158, 25.325], [-17.3, -29.091, 25.325], [-20.148, -30.736, 25.325], [-22.284, -28.68, 25.325], [-13.74, -23.747, 25.325], [-22.284, -35.258, 25.325], [-16.588, -25.391, 25.325], [-13.74, -30.324, 25.325], [-19.436, -27.036, 25.325], [-16.588, -31.969, 25.325], [-19.436, -33.613, 25.325]]}, "structure_relaxed_by_DFT": {"cell_angstrom": [[-11.393, -6.578, 0.0], [0.0, -13.155, 0.0], [0.0, 0.0, 30.825]], "elements": ["Si", "Si", "Si", "Si", "Si", "Si", "Si", "Si", "Si", "N", "N", "N", "N", "N", "N", "N", "N", "N", "N", "N", "N", "Si", "Si", "Si", "Si", "Si", "Si", "Si", "Si", "Si", "N", "N", "N", "N", "N", "N", "N", "N", "N", "N", "N", "N", "Si", "Si", "Si", "Si", "Si", "Si", "Si", "Si", "Si", "N", "N", "N", "N", "N", "N", "N", "N", "N", "N", "N", "N", "Si", "Si", "Si", "Si", "Si", "Si", "Si", "Si", "Si", "N", "N", "N", "N", "N", "N", "N", "N", "N", "N", "N", "N", "Si", "Si", "Si", "Si", "Si", "Si", "Si", "Si", "Si", "N", "N", "N", "N", "N", "N", "N", "N", "N", "N", "N", "N", "Si", "Si", "Si", "Si", "Si", "Si", "Si", "Si", "Si", "N", "N", "N", "N", "N", "N", "N", "N", "N", "N", "N", "N", "Sn", "Sn", "Sn", "Sn", "Sn", "Sn", "Sn", "Sn", "Sn", "Sn", "Sn", "Sn", "Sn", "Sn", "Sn", "Sn", "Sn", "Sn", "Sn", "Sn", "Sn", "Sn", "Sn", "Sn", "Sn", "Sn", "Sn", "Sn", "Sn", "Sn", "Sn", "Sn", "Sn", "Sn", "Sn", "Sn", "Sn", "Sn", "Sn", "Sn", "Sn", "Sn", "Sn", "Sn", "Sn", "Sn", "Sn", "Sn", "Sn", "Sn", "Sn", "Sn", "Sn", "Sn", "Sn", "Sn", "Sn", "Sn", "Sn", "Sn", "Sn", "Sn", "Sn", "Sn"], "positions_angstrom": [[-9.816, -8.215, 6.086], [-6.018, -14.793, 6.086], [-2.221, -8.215, 6.086], [-7.814, -10.27, 6.134], [-4.016, -3.692, 6.134], [-0.219, -10.27, 6.134], [-4.377, -6.742, 6.392], [-0.58, -13.32, 6.392], [-8.175, -13.32, 6.392], [-6.296, -13.084, 6.286], [-2.498, -6.506, 6.286], [-10.093, -6.506, 6.286], [-1.145, -11.684, 6.015], [-8.74, -11.684, 6.015], [-4.943, -5.106, 6.015], [-4.094, -8.399, 5.941], [-0.297, -1.821, 5.941], [-7.892, -14.976, 5.941], [-8.386, -8.887, 5.5], [-4.589, -15.465, 5.5], [-0.791, -8.887, 5.5], [-2.264, -11.698, 7.413], [-9.859, -11.698, 7.413], [-6.061, -5.12, 7.413], [-4.04, -9.364, 7.425], [-0.243, -2.787, 7.425], [-7.838, -15.942, 7.425], [-5.423, -12.026, 7.339], [-1.625, -5.448, 7.339], [-9.22, -5.448, 7.339], [-5.864, -6.826, 7.454], [-2.066, -13.404, 7.454], [-9.661, -13.404, 7.454], [-9.985, -8.926, 7.655], [-6.187, -15.503, 7.655], [-2.39, -8.926, 7.655], [-6.574, -10.672, 7.339], [-2.776, -4.094, 7.339], [-10.371, -17.249, 7.339], [-3.914, -11.117, 7.194], [-0.117, -4.54, 7.194], [-7.712, -4.54, 7.194], [-9.186, -8.096, 8.875], [-5.388, -14.674, 8.875], [-1.591, -8.096, 8.875], [-7.383, -10.484, 8.875], [-3.586, -3.907, 8.875], [-11.181, -17.062, 8.875], [-6.216, -7.729, 8.875], [-2.419, -14.307, 8.875], [-10.014, -14.307, 8.875], [-5.204, -12.951, 8.875], [-1.406, -6.374, 8.875], [-9.002, -6.374, 8.875], [-1.372, -11.186, 8.875], [-8.967, -11.186, 8.875], [-5.17, -4.609, 8.875], [-4.816, -8.75, 8.875], [-1.019, -2.173, 8.875], [-8.614, -15.328, 8.875], [-7.595, -8.77, 8.875], [-3.797, -2.192, 8.875], [0.0, -8.77, 8.875], [-2.194, -11.644, 10.298], [-9.798, -11.638, 10.288], [-5.99, -5.07, 10.291], [-3.949, -9.314, 10.321], [-0.156, -2.73, 10.322], [-7.745, -15.885, 10.303], [-5.226, -11.982, 10.345], [-1.441, -5.403, 10.351], [-9.023, -5.397, 10.341], [-6.09, -6.819, 10.377], [-2.297, -13.395, 10.38], [-9.904, -13.386, 10.368], [-9.989, -8.535, 10.362], [-6.183, -15.122, 10.366], [-2.396, -8.533, 10.369], [-6.555, -10.891, 10.311], [-2.766, -4.304, 10.326], [-10.359, -17.466, 10.314], [-3.793, -11.043, 10.262], [-0.006, -4.463, 10.271], [-7.585, -4.46, 10.261], [-9.124, -8.028, 11.811], [-5.337, -14.611, 11.825], [-1.56, -8.036, 11.84], [-7.353, -10.339, 11.767], [-3.559, -3.744, 11.785], [-11.158, -16.904, 11.769], [-5.917, -7.766, 11.856], [-2.109, -14.318, 11.872], [-9.729, -14.319, 11.845], [-5.541, -12.893, 11.758], [-1.787, -6.31, 11.767], [-9.326, -6.308, 11.75], [-1.422, -10.811, 11.552], [-9.005, -10.815, 11.528], [-5.192, -4.26, 11.551], [-4.773, -9.096, 11.85], [-0.978, -2.502, 11.851], [-8.596, -15.65, 11.801], [-7.465, -8.605, 12.031], [-3.669, -15.174, 12.057], [-11.281, -15.168, 12.039], [-1.51, -11.521, 13.111], [-9.126, -11.536, 13.071], [-5.395, -4.969, 13.09], [-3.8, -9.371, 13.4], [-11.362, -9.338, 13.365], [-7.631, -15.928, 13.308], [-6.999, -13.01, 12.827], [-3.241, -6.45, 12.831], [-10.777, -6.416, 12.826], [-5.084, -6.665, 12.927], [-1.258, -13.229, 12.937], [-8.874, -13.244, 12.922], [-10.204, -8.046, 13.188], [-6.444, -14.646, 13.189], [-2.661, -8.05, 13.229], [-7.287, -11.33, 13.244], [-3.522, -4.746, 13.32], [-11.062, -17.891, 13.243], [-2.84, -10.784, 13.886], [-10.509, -10.838, 13.777], [-6.813, -4.286, 13.724], [-12.359, -22.095, 15.728], [-14.454, -24.186, 15.774], [-11.59, -29.243, 16.474], [-16.604, -26.148, 16.547], [-14.292, -30.596, 16.123], [-20.078, -27.235, 16.155], [-18.621, -33.189, 16.723], [-20.422, -35.115, 15.447], [-14.48, -20.338, 16.468], [-16.759, -22.311, 16.626], [-12.734, -26.529, 16.76], [-18.844, -24.444, 15.786], [-16.648, -28.925, 15.665], [-22.671, -25.787, 16.579], [-19.14, -30.284, 16.459], [-21.991, -30.985, 15.924], [-11.756, -19.246, 19.43], [-14.392, -20.874, 19.339], [-11.444, -25.651, 19.341], [-17.443, -22.599, 19.44], [-14.211, -27.454, 19.335], [-20.032, -24.249, 19.475], [-17.079, -28.969, 19.338], [-19.94, -30.675, 19.332], [-22.316, -28.765, 19.412], [-13.864, -23.811, 19.254], [-22.273, -35.423, 19.284], [-16.496, -25.471, 19.364], [-14.025, -30.408, 19.353], [-19.622, -27.194, 19.141], [-16.67, -32.012, 19.372], [-19.752, -33.709, 19.342], [-11.588, -22.533, 22.301], [-14.436, -24.177, 22.301], [-11.588, -29.11, 22.301], [-17.284, -25.821, 22.301], [-14.436, -30.754, 22.301], [-20.132, -27.466, 22.301], [-17.284, -32.399, 22.301], [-20.132, -34.043, 22.301], [-13.724, -20.477, 22.301], [-16.572, -22.122, 22.301], [-13.724, -27.055, 22.301], [-19.42, -23.766, 22.301], [-16.572, -28.699, 22.301], [-22.268, -25.41, 22.301], [-19.42, -30.343, 22.301], [-22.268, -31.988, 22.301], [-11.588, -19.244, 25.234], [-14.436, -20.888, 25.234], [-11.588, -25.821, 25.234], [-17.284, -22.532, 25.234], [-14.436, -27.466, 25.234], [-20.132, -24.177, 25.234], [-17.284, -29.11, 25.234], [-20.132, -30.754, 25.234], [-22.268, -28.699, 25.234], [-13.724, -23.766, 25.234], [-22.268, -35.276, 25.234], [-16.572, -25.41, 25.234], [-13.724, -30.343, 25.234], [-19.42, -27.054, 25.234], [-16.572, -31.988, 25.234], [-19.42, -33.632, 25.234]]}, "notes_on_the_results": {"warnings": ["The first layer's atoms have moved sideways against one another by 0.8 Å in rms, so that layer has turned or rearranged under the rest of the film, and the results are for that structure. In PET-MAD this placing takes 0.51 J/m² to part, against a median of 0.48 for all 16.", "The first layer has been pulled out of shape. For 1 of its 16 Sn, the nearest atom of the film's other layers is 4.19 Å away, against 3.05 Å as it was laid. Parting the film just behind that layer wasn't calculated."]}, "run_times": ["search of a film's placings with PET-MAD (190 atoms): 171 s on 16 vCPUs (Intel Xeon).", "r²SCAN+rVV10 relaxation of a slab, 5 runs (64 to 190 atoms): 74 to 582 s each on 16 vCPUs (AMD EPYC, Intel Xeon).", "r²SCAN+rVV10 levels of a slab (190 atoms): 98 s on 16 vCPUs (Intel Xeon)."]}